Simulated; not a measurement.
{"material": "amorphous SiO₂/largely crystalline HfO₂ with an oxide layer of 75% Yb and 25% Ta", "family": "dipole layers between amorphous silica and largely crystalline hafnia", "design": {"dopant": "Yb", "codopant": "Ta", "share": 25}, "added_cations_1e14_per_cm2": {"Ta": 1.81, "Yb": 5.44}, "method": "Learned potentials made this structure. NEP89 quenched the two films, and PET-MAD relaxed them, and then, with every mass set to 25 u, melted the middle of the stack at 5000 K, held it at 3200 K for 4.5 ps, cooled it to 1400 K in 9 ps and then to 100 K, and relaxed it. r²SCAN in VASP at 420 eV (PAW, Γ point, dipole correction) then relaxed it for up to 12 steps, towards 0.12 eV/Å. Atoms tagged 0 stayed where the potentials put them, and those tagged 2 moved as one body. A threshold shift is the vacuum step of a blank, which is the same stack with a layer of HfO₂, less this stack's. The learned potential is poor for open 4f shells, so it melted Lu in place of Yb, and only the DFT relaxation tells the two apart. There Yb is trivalent, with its 4f electrons held in the core, so their levels are left out of the gap. Our DFT code has no PAW file of Eu, Gd or Yb with 4f in the core, so VASP calculated these cells. The undoped ones are our DFT code's.", "check_against_measurements": "This method missed its check: for six elements, differences between mean shifts were 0.32 V off, where 0.25 was allowed and predicting no change gives 0.44. That supports a large change's direction, and not its size. The other quantities are unchecked. No measured shift was compared for Yb.", "limits": "There is no silicon channel, gate metal or fixed charge, and the layer was put at the interface by hand. The potentials have no explicit long-range electrostatics. PET-MAD's energies favour large dipoles more than r²SCAN's do, so it probably exaggerates differences between layers. The slab's free faces can set its gap. The melt's height is fixed by an assumed volume for each oxide, which the added thickness mostly repeats.", "note": "This is one small glass. Its step scatters from glass to glass by 0.6 to 1.2 V, depending on the layer, so only the mean of many is a prediction. A state's shares are of its weight inside VASP's PAW spheres, and another division would give other shares.", "zero_of_the_shifts": "The blank only adds HfO₂ to HfO₂, which should shift nothing, yet its vacuum step lies 0.26 ± 0.05 V from that of the stack with no layer, for an unknown cause. So the zero of these shifts is unsure by about that much, and those from the blank were mostly more negative than the measured ones.", "threshold_shift_of_all_cells_V": {"mean": 0.003, "standard_error": 0.075, "cells": 128, "mean_from_the_stack_with_no_layer": 0.268}, "r2SCAN": {"vacuum_step_hafnia_less_silica_eV": -1.983, "slab_gap_eV": 3.469, "highest_filled_state_shares": {"Si": 0.01, "O": 0.94, "Hf": 0.0, "Yb": 0.05, "Ta": 0.0}, "lowest_empty_state_shares": {"Si": 0.0, "O": 0.16, "Hf": 0.11, "Yb": 0.02, "Ta": 0.71}, "threshold_shift_V": -0.109, "largest_force_left_eV_per_angstrom": 0.393, "dopants": {"Ta": {"effective_coordination_number": 5.22, "oxygen_bond_angstrom": 1.952, "share_of_its_oxygens_on_Si": 0.0, "share_of_its_oxygens_on_Hf": 0.9}, "Yb": {"effective_coordination_number": 4.84, "oxygen_bond_angstrom": 2.167, "share_of_its_oxygens_on_Si": 0.41, "share_of_its_oxygens_on_Hf": 0.55}}, "Si_O_Si_bridges": 43, "oxygens_on_one_Si": 10, "O_O_bonds": 0}, "structure_from_the_learned_potentials": {"cell_angstrom": [10.5, 10.5, 29.0], "elements": "Si O Si Si Si O O O O Si O O Si O O O O O Si O O Si O O Si Si O Si O Si O O O O Si O O Si O Si O O O Si Si O Si Si Si O Si O O O Si O O O O O O O O Si O O O O O Si O O O Hf Hf Hf Hf Hf Hf O Hf O Hf O O O O O Hf Hf O O O O Hf O O O Hf O O O O O Hf O O O O Hf Hf Hf Hf O O O O O O O O Hf O Hf O O O Hf O O O O Hf O O O O Hf O Hf O O Hf O Yb O Yb O O O Yb O Ta O O O Ta O Yb O Yb O Yb O O O", "tags": "1111011000111011111000110010011000100100011110010011110001100100001101111212212111112121222112222111121212112122121122111121122111221122222212221111111111111111111111", "positions_angstrom": [[9.28, 0.113, 13.956], [9.295, 9.782, 12.546], [6.045, 7.31, 11.481], [2.365, 7.424, 9.415], [8.864, 7.868, 6.254], [0.129, 2.233, 11.979], [1.78, 6.396, 10.524], [5.533, 2.681, 6.591], [7.373, 4.471, 5.951], [2.384, 2.802, 8.807], [2.934, 9.649, 12.691], [9.387, 3.875, 10.154], [5.925, 4.295, 11.406], [10.433, 10.126, 8.482], [4.659, 10.223, 10.604], [8.629, 1.365, 9.604], [8.544, 8.733, 10.191], [3.283, 1.706, 9.598], [7.846, 7.534, 9.298], [9.747, 3.645, 5.302], [7.304, 3.575, 8.395], [9.928, 2.061, 5.682], [6.363, 5.795, 12.006], [0.383, 0.303, 14.222], [4.35, 5.27, 8.711], [6.373, 3.944, 7.102], [2.629, 8.807, 10.187], [0.784, 9.171, 7.47], [3.167, 4.187, 8.592], [1.374, 6.15, 12.105], [0.635, 4.687, 12.006], [6.188, 0.344, 5.572], [8.029, 0.079, 7.418], [1.421, 7.861, 8.155], [0.202, 3.468, 10.983], [2.064, 2.247, 7.343], [4.922, 0.519, 7.925], [7.33, 1.74, 10.544], [10.311, 8.581, 6.333], [8.949, 4.845, 6.084], [3.718, 6.763, 8.79], [9.733, 3.77, 14.856], [7.048, 8.348, 12.294], [8.573, 4.531, 8.966], [4.654, 0.88, 9.478], [1.906, 10.106, 6.786], [2.13, 1.106, 6.21], [8.041, 9.451, 11.582], [5.07, 1.144, 6.425], [5.334, 5.141, 7.442], [3.686, 9.168, 11.366], [4.54, 7.816, 11.743], [5.93, 1.782, 9.772], [8.229, 5.991, 9.588], [7.746, 10.481, 5.812], [3.649, 1.097, 5.626], [9.071, 6.394, 5.579], [5.198, 4.777, 10.023], [7.219, 3.233, 11.248], [9.815, 1.931, 7.311], [0.899, 1.515, 5.211], [4.984, 3.532, 12.435], [9.45, 4.824, 7.641], [9.256, 0.728, 8.25], [8.181, 7.773, 7.739], [7.981, 8.925, 5.372], [2.582, 5.964, 13.211], [7.292, 0.403, 11.495], [8.751, 1.072, 5.095], [8.422, 2.782, 15.067], [6.321, 7.56, 9.877], [1.169, 3.136, 9.747], [8.818, 9.027, 19.95], [7.014, 9.114, 23.476], [5.179, 7.546, 18.387], [8.764, 6.53, 22.377], [5.262, 1.278, 22.375], [3.362, 5.054, 19.761], [5.262, 6.527, 22.378], [6.965, 6.321, 18.38], [6.964, 4.938, 19.831], [8.762, 1.0, 20.176], [8.768, 2.288, 18.485], [0.099, 6.397, 18.248], [1.761, 10.409, 23.846], [8.786, 6.313, 20.201], [0.017, 5.121, 21.898], [1.658, 3.767, 19.683], [0.013, 9.117, 23.477], [1.762, 6.528, 22.382], [0.01, 10.37, 21.893], [1.864, 0.901, 20.234], [10.195, 3.837, 17.971], [3.511, 10.366, 21.891], [0.013, 3.864, 23.479], [7.014, 2.391, 22.087], [1.76, 2.715, 23.902], [1.729, 6.168, 20.328], [8.855, 7.59, 18.54], [5.204, 1.083, 20.292], [5.314, 9.03, 19.833], [8.764, 7.966, 23.904], [8.544, 2.138, 16.523], [5.262, 10.407, 23.847], [7.077, 10.161, 19.741], [0.014, 7.647, 22.087], [8.64, 3.785, 19.899], [1.633, 4.124, 16.388], [8.761, 10.407, 23.851], [3.488, 10.156, 19.778], [8.764, 1.279, 22.376], [3.513, 9.114, 23.475], [0.145, 10.218, 19.659], [1.763, 7.968, 23.905], [5.258, 3.699, 20.219], [4.606, 0.751, 15.259], [7.015, 10.364, 21.891], [3.512, 7.64, 22.089], [1.849, 8.971, 19.496], [5.567, 7.22, 16.367], [2.713, 3.266, 14.155], [1.559, 2.794, 17.874], [0.012, 2.398, 22.084], [2.794, 5.102, 14.991], [7.207, 8.881, 17.949], [7.014, 7.641, 22.088], [8.76, 5.156, 23.848], [1.775, 7.894, 17.571], [8.654, 1.626, 13.93], [8.512, 9.73, 15.021], [5.263, 2.715, 23.901], [3.509, 5.114, 21.895], [0.017, 5.003, 19.783], [5.161, 6.262, 20.156], [7.01, 5.115, 21.893], [3.512, 2.392, 22.088], [5.261, 5.156, 23.851], [3.512, 3.863, 23.478], [8.764, 2.715, 23.904], [1.76, 1.28, 22.373], [3.366, 6.5, 18.251], [5.263, 7.966, 23.902], [7.013, 3.862, 23.476], [1.763, 5.158, 23.858], [4.881, 2.818, 14.308], [0.527, 7.363, 12.72], [0.765, 2.442, 13.903], [7.002, 3.555, 14.938], [6.862, 1.245, 18.448], [4.643, 4.657, 15.462], [1.4, 8.906, 13.815], [10.414, 8.881, 17.926], [5.237, 2.431, 18.815], [3.968, 0.946, 18.171], [8.473, 6.673, 16.326], [3.716, 9.037, 17.786], [3.368, 0.115, 16.444], [6.559, 3.74, 18.046], [10.309, 5.349, 16.311], [0.078, 1.311, 18.37], [6.492, 5.217, 16.359], [2.191, 9.182, 15.876], [7.296, 8.387, 15.89], [3.673, 3.472, 18.241], [2.074, 1.418, 16.414], [1.501, 6.652, 15.892]]}, "structure_after_r2SCAN": {"cell_angstrom": [10.5, 10.5, 29.0], "elements": "Si O Si Si Si O O O O Si O O Si O O O O O Si O O Si O O Si Si O Si O Si O O O O Si O O Si O Si O O O Si Si O Si Si Si O Si O O O Si O O O O O O O O Si O O O O O Si O O O Hf Hf Hf Hf Hf Hf O Hf O Hf O O O O O Hf Hf O O O O Hf O O O Hf O O O O O Hf O O O O Hf Hf Hf Hf O O O O O O O O Hf O Hf O O O Hf O O O O Hf O O O O Hf O Hf O O Hf O Yb O Yb O O O Yb O Ta O O O Ta O Yb O Yb O Yb O O O", "tags": "1111011000111011111000110010011000100100011110010011110001100100001101111212212111112121222112222111121212112122121122111121122111221122222212221111111111111111111111", "positions_angstrom": [[9.016, 0.205, 13.884], [9.303, 9.723, 12.548], [6.022, 7.297, 11.496], [2.336, 7.368, 9.39], [8.864, 7.868, 6.254], [0.069, 2.152, 11.95], [1.686, 6.278, 10.392], [5.533, 2.681, 6.591], [7.373, 4.471, 5.951], [2.384, 2.802, 8.807], [2.799, 9.689, 12.641], [9.368, 3.848, 10.136], [5.919, 4.272, 11.356], [10.433, 10.126, 8.482], [4.594, 10.201, 10.587], [8.634, 1.355, 9.609], [8.583, 8.64, 10.209], [3.284, 1.711, 9.597], [7.832, 7.499, 9.286], [9.747, 3.645, 5.302], [7.304, 3.575, 8.395], [9.928, 2.061, 5.682], [6.316, 5.774, 12.008], [0.07, 0.458, 14.247], [4.35, 5.27, 8.711], [6.373, 3.944, 7.102], [2.572, 8.7, 10.254], [0.784, 9.171, 7.47], [3.167, 4.187, 8.592], [1.287, 6.093, 11.972], [0.569, 4.618, 11.994], [6.188, 0.344, 5.572], [8.029, 0.079, 7.418], [1.421, 7.861, 8.155], [0.164, 3.392, 10.963], [2.064, 2.247, 7.343], [4.922, 0.519, 7.925], [7.333, 1.706, 10.55], [10.311, 8.581, 6.333], [8.949, 4.845, 6.084], [3.718, 6.763, 8.79], [9.37, 3.802, 14.478], [7.068, 8.29, 12.352], [8.566, 4.514, 8.954], [4.642, 0.872, 9.474], [1.906, 10.106, 6.786], [2.13, 1.106, 6.21], [8.05, 9.372, 11.559], [5.07, 1.144, 6.425], [5.334, 5.141, 7.442], [3.636, 9.16, 11.379], [4.55, 7.865, 11.823], [5.924, 1.754, 9.798], [8.173, 5.957, 9.58], [7.746, 10.481, 5.812], [3.649, 1.097, 5.626], [9.071, 6.394, 5.579], [5.253, 4.813, 9.977], [7.216, 3.203, 11.26], [9.815, 1.931, 7.311], [0.899, 1.515, 5.211], [4.872, 3.488, 12.24], [9.45, 4.824, 7.641], [9.256, 0.728, 8.25], [8.181, 7.773, 7.739], [7.981, 8.925, 5.372], [2.525, 5.968, 13.033], [7.284, 0.298, 11.424], [8.751, 1.072, 5.095], [8.092, 2.806, 14.662], [6.314, 7.59, 9.905], [1.156, 3.102, 9.742], [8.422, 8.928, 19.48], [6.639, 8.97, 23.0], [4.826, 7.445, 17.946], [8.389, 6.386, 21.901], [4.886, 1.135, 21.899], [2.986, 4.945, 19.304], [4.887, 6.384, 21.902], [6.61, 6.236, 17.952], [6.598, 4.834, 19.38], [8.408, 0.881, 19.708], [8.404, 2.207, 18.056], [-0.292, 6.339, 17.828], [1.386, 10.265, 23.37], [8.404, 6.207, 19.736], [-0.358, 4.978, 21.422], [1.271, 3.688, 19.218], [-0.362, 8.973, 23.001], [1.387, 6.385, 21.906], [-0.366, 10.227, 21.417], [1.496, 0.788, 19.767], [9.824, 3.777, 17.539], [3.136, 10.222, 21.415], [-0.362, 3.721, 23.003], [6.639, 2.248, 21.611], [1.385, 2.571, 23.426], [1.361, 6.056, 19.864], [8.468, 7.516, 18.067], [4.834, 0.963, 19.837], [4.943, 8.927, 19.379], [8.389, 7.822, 23.428], [8.205, 2.122, 16.107], [4.887, 10.263, 23.371], [6.697, 10.05, 19.262], [-0.361, 7.503, 21.611], [8.266, 3.68, 19.46], [1.191, 3.946, 15.852], [8.386, 10.264, 23.375], [3.118, 10.036, 19.335], [8.389, 1.135, 21.9], [3.138, 8.971, 22.999], [-0.238, 10.116, 19.197], [1.387, 7.825, 23.429], [4.896, 3.59, 19.797], [4.389, 0.577, 14.921], [6.64, 10.221, 21.415], [3.137, 7.497, 21.613], [1.478, 8.87, 19.079], [5.206, 7.135, 15.941], [2.592, 3.272, 13.841], [1.16, 2.696, 17.454], [-0.363, 2.255, 21.608], [2.588, 5.055, 14.772], [6.79, 8.784, 17.487], [6.639, 7.498, 21.612], [8.385, 5.013, 23.372], [1.413, 7.82, 17.173], [8.259, 1.607, 13.573], [8.178, 9.827, 14.896], [4.888, 2.571, 23.425], [3.134, 4.97, 21.419], [-0.368, 4.924, 19.324], [4.8, 6.139, 19.698], [6.635, 4.972, 21.417], [3.137, 2.248, 21.612], [4.886, 5.012, 23.375], [3.136, 3.719, 23.002], [8.389, 2.572, 23.428], [1.385, 1.137, 21.897], [3.019, 6.386, 17.82], [4.888, 7.822, 23.426], [6.638, 3.719, 23.0], [1.387, 5.014, 23.382], [4.629, 2.707, 14.066], [0.387, 7.306, 12.509], [0.64, 2.519, 13.906], [6.684, 3.582, 14.566], [6.511, 1.166, 18.019], [4.365, 4.498, 15.321], [0.973, 9.073, 13.425], [10.053, 8.813, 17.509], [4.873, 2.336, 18.386], [3.632, 0.807, 17.746], [8.13, 6.673, 15.903], [3.334, 8.914, 17.364], [3.049, -0.004, 16.028], [6.203, 3.655, 17.632], [9.975, 5.332, 15.892], [-0.277, 1.239, 17.924], [6.224, 5.182, 15.982], [1.779, 9.117, 15.482], [6.897, 8.331, 15.351], [3.27, 3.343, 17.831], [1.83, 1.396, 15.983], [1.224, 6.526, 15.602]]}, "run_times": ["melt and quench of 2 cells with the learned potential PET-MAD, 64 runs (166 atoms): 2,061 to 5,567 s each on 4 vCPUs (AMD EPYC, Intel Xeon).", "r²SCAN relaxation in VASP, 128 runs (166 atoms): 935 to 7,889 s each on 16 vCPUs (AMD EPYC, Intel Xeon).", "HSE06 single point in VASP, 4 runs (166 atoms): 1,552 to 1,945 s each on 16 vCPUs (AMD EPYC)."]}